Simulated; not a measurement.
{"subject": "2H-MoS₂ with Re on 12.5% of the Mo sites (2.3×10²¹ cm⁻³)", "series": ["Dopants on 12.5% of the Mo sites of 2H-MoS₂ (2.3×10²¹ cm⁻³)", "Re on Mo in 2H-MoS₂"], "host": {"name": "2H-MoS₂", "space_group": "P6_3/mmc", "conventional_vectors_ang": {"a": [3.173, 0.0, 0.0], "b": [-1.587, 2.748, 0.0], "c": [0.0, 0.0, 12.436]}, "about": "Its lattice was relaxed beforehand in our DFT code, with r²SCAN+rVV10. It's the bulk layered crystal, and not a monolayer. Where the cell has several layers, only one holds a dopant.", "conduction_edge_at": "0.53 of the way from Γ to K", "valence_edge_at": "Γ"}, "cell": {"about": "One neutral dopant in a periodic cell with the undoped lattice, so the dopants form an ordered array, all of them substitutional, with no pairs, clusters or compensating defects. It doesn't show whether so much can be dissolved, or how much of it would be active in a real sample. In particular, one neutral dopant can't form a negative DX centre by taking another's electron.", "formula": "Mo7S16Re", "nearest_dopants_apart_ang": 6.3, "vectors_ang": [[3.173, -5.496, 0.0], [-3.173, -5.496, 0.0], [0.0, 0.0, -12.436]]}, "structure": {"method": "r²SCAN+rVV10 in VASP 6.6.1 (our patched build), on a k-mesh of 4×4×4, shifted off Γ, with our own optimiser. PBEsol first relaxed 6 starts with no symmetry in a cell of 72 atoms: the dopant on its site, with its neighbours moved out or in, with a bond broken in either of two ways, and shaken. r²SCAN+rVV10 then relaxed the lowest few there, each with the symmetry that it nearly had, and the best once more with no symmetry and a bond stretched. The lowest, and up to three others that might be lower at this concentration, were then relaxed in this cell. A form with less symmetry is taken only if it's lower by about 0.03 eV. In r²SCAN+rVV10, a dopant whose valence differs from the replaced atom's began with a moment, and unless one is given lost it, or was lower without it. A hybrid's own relaxation, which wasn't run, might trap a carrier that this leaves free.", "site": "Mo site, beside 6 S", "point_group": "-6m2", "keeps_the_site's_symmetry": true, "dopant's_move_ang": 0.0, "bonds_ang": ["S 2.386", "S 2.386", "S 2.386", "S 2.386", "S 2.386", "S 2.386"], "the_replaced_atom's_bonds_ang": ["S 2.405", "S 2.405", "S 2.405", "S 2.405", "S 2.405", "S 2.405"], "atoms_near_the_dopant_ang": ["Re 0.000 0.000 0.000", "S 0.000 1.821 1.542", "S 0.000 1.821 -1.542", "S -1.577 -0.910 1.542", "S -1.577 -0.910 -1.542", "S 1.577 -0.910 1.542", "S 1.577 -0.910 -1.542"]}, "lattice_strain": {"method": "r²SCAN+rVV10 in VASP 6.6.1 (our patched build): the doped cell's stress, less the undoped cell's and corrected for the plane waves' cutoff and the forces left on its atoms, over the host's stiffness. This is the strain that would free the cell, to first order, averaged over the dopant's orientations. It includes the free carriers' own effect. The bands below are at the undoped lattice, and the gap's further change is the undoped host's under this strain, in r²SCAN+rVV10.", "known_error": "Against measured lattices, for 17 dopants in Si, Ge, diamond, GaAs, GaSb and two oxides, the median error in the strain over the dopants' density was 0.25 Å³, or 9%, with every sign right, which passed our check. In those oxides, Nb's in SrTiO₃ was 1% too large, and Sn's in In₂O₃ 37% too small. It has no layered host. ", "mean_linear_strain_percent": -0.104, "by_axis_percent": {"across c": 0.107, "along c": -0.526}, "linear_strain_over_the_dopants'_density_ang3": -0.45, "gap's_further_change_eV": -0.03}, "bands": {"method": "Each method is a self-consistent run in VASP 6.6.1 (our patched build) on the structure above, with a Gaussian smearing of 0.08 eV and no spin–orbit coupling. Our own script unfolds its orbitals by projecting them on the host's Bloch states. A doped cell's band edge is where most of the weight of the host's edge state has gone, so the dopant's own states may lie in the gap beyond it. Where the dopant splits degenerate states, an edge or valley is the mean of those that fold onto one k-point of the cell. Changes are from the same cell with no dopant, and an edge's own shift is against the mean potential at the cores of the host's atoms beyond the dopant's neighbours. A share on an atom is that of the weight within all the atoms' spheres. Carriers count as free where over half of their orbital (or 35%, if that gives a whole number of them) lies on the host's few states nearest the edge, or nearly all on its nearest dozen, and the edge itself holds some. Two filled orbitals that share one such state evenly count as one. The plane waves reach 330 eV, with the PAW files Mo_sv, Re_pv and S_GW. The undoped host's Fermi surface for that many carriers comes from fine k-meshes of its primitive cell, in the same method, at 0 K, and gives the rigid bands' values. The unfolded band's shift and slope at 2 pairs of k-points then give the values with the dopant, and those with the same carriers in a uniform background in its place. Those points lie away from the array's Bragg planes, on HSE06's surface for the nearest of 0.5, 1, 2 or 3 carriers in the cell. An ordered array also slows an orbital just by mixing in the host's states that it folds nearby, as a random alloy wouldn't. So the slope is divided by that which the same mixture of up to 14 of the nearest would have in the rigid bands. The Fermi level and the edges keep the array's repulsion between those states, except among nearly level ones, whose mean is taken. The optical mass is ne²/ε₀ωp², with ωp unscreened, so a measured plasma edge lies lower by about √ε∞. It has no enhancement by phonons. None of these functionals has the carriers' dynamical screening, which narrows a real doped crystal's gap, and only the hybrid has part of their exchange. The array folds host states near the conduction edge onto each other, and the dopant's self-consistent potential mixes them. The scattering potential is the root-mean-square matrix element between those that first become nearly level, about 0.02 eV from the edge and 1.14 Å⁻¹ apart, times the cell's volume. Where a second band is nearly level at the same wavevector, the mean includes the element with it too, which may be zero by symmetry. In the Born approximation the rate of scattering between them goes as its square. It isn't a mobility, and says nothing of scattering between other states. It's left out where the dopant mixes them strongly with further levels. Levels are from the doped cell's valence edge, and their ranges are over the k-points that were run. The dopant's own are the states with over a quarter of their weight on it, within the energies that were looked at.", "known_error": "The masses missed our check against measured plasma energies: for 10 pairs of host and dopant, HSE06's median error was 32%, and the meta-GGAs' 19 to 34%. In HSE06, Mo in In₂O₃ got no mass, and counts as a miss. P in Ge was within 1%, Sn in In₂O₃ about 10% too light, C in GaAs 45% too heavy, and Nb in SrTiO₃ 65% too light. Two labs' masses for Al in ZnO themselves differ by a factor of 1.8. The rise of the absorption edge, or of the Fermi level over the valence edge, missed our check: for 10 donors in oxides and GaN, HSE06's was always above the measured one, by a median of 0.24 eV, or 82%, and the meta-GGAs' by 0.23 to 0.29 eV. It had the right order in 39 of the 41 pairs of one lab's samples that differ by over 0.05 eV. The gap's narrowing by carriers missed our check: for Si in β-Ga₂O₃ and Zn in GaAs, HSE06 gave only about 12% of that inferred from measurements, and the meta-GGAs about 5%. In our tests on F in ZnO and Al in Si, a cutoff of 620 eV with finer grids moved the meta-GGAs' change of gap, Fermi level and mass by at most 1%. For Al in 54 atoms of Si, a finer k-mesh moved HSE06's by 3%, 1% and under 1%. The array's shape matters. For 147 dopants in two shapes of cell, scaled to one concentration, r²SCAN's change of gap differed by a median of 0.012 eV (28% of it), and for one in ten by over 0.04 eV, or more than its own size. Between two shapes of cell, for 120 donors and acceptors in r²SCAN, the dopant's effect on the Fermi level differed by a median of 0.006 eV (2% of its depth), and for one in ten by over 0.04 eV (9%). Its effect on the mass differed by under 4% of the mass for nine in ten. ", "HSE06, a screened hybrid": {"k_mesh": "3×3×3, through Γ", "spin": "It was started with a moment, and lost it.", "outcome": "Each dopant gives 1 free electron to the host's conduction band, or 2.3×10²¹ cm⁻³.", "undoped_gap_eV": 1.489, "gap_change_eV": -0.071, "conduction_edge": {"shift_eV": -0.19, "weight_kept_percent": 93, "on_the_dopant_percent": 15.0, "split_between": [{"shift_eV": -0.264, "weight_percent": 43}, {"shift_eV": -0.119, "weight_percent": 35}, {"shift_eV": -0.065, "weight_percent": 13}]}, "valence_edge": {"shift_eV": -0.119, "weight_kept_percent": 96, "on_the_dopant_percent": 5.1}, "next_valleys": [{"band": "conduction", "at": "K", "from_the_edge_when_undoped_eV": 0.002, "change_eV": null}], "free_electrons": {"with_the_dopant": {"optical_mass_in_electron_masses": 0.696, "unscreened_plasma_energy_eV": 2.14}, "undoped_in_a_uniform_background": {"gap_change_eV": -0.022, "fermi_level_above_the_conduction_edge_eV": 0.184, "optical_mass_in_electron_masses": 0.767, "unscreened_plasma_energy_eV": 2.04}, "undoped_with_rigid_bands": {"fermi_level_above_the_conduction_edge_eV": 0.186, "optical_mass_in_electron_masses": 0.758, "optical_mass_by_axis": {"across c": 0.634, "along c": 1.24}, "unscreened_plasma_energy_eV": 2.05, "states_at_the_fermi_level_per_eV_cm3": 1.8e+22}}, "band_at_the_fermi_surface": {"slope_over_the_undoped_band's": 1.09, "at_each_pair_of_k_points": [1.18, 1.02], "with_only_the_seven_nearest_put_down_to_the_array": 1.05, "with_the_array's_own_slowing": 0.97, "weight_kept_percent": 83, "on_the_dopant_percent": 15.0, "mostly_in_its_shell": "d", "on_the_replaced_atom_when_undoped_percent": 8.9}, "scattering_potential_for_electrons_eV_ang3": 24.0, "dopant's_own_levels": [{"shell": "d", "lies": "in the conduction band", "mean_eV": 1.68, "range_eV": [1.34, 1.86], "filled_percent": 11, "on_the_dopant_percent": 34}], "energies_looked_at_eV": [-1.1, 3.0], "notes": ["It's given no Fermi level with the dopant, since in such layered cells the sampled k-points often disagree with the cell's own k-mesh. Its mass rests on the same points, and so is uncertain.", "It may also have a state with a moment, as another method does. Their energies weren't compared."]}, "r²SCAN, a meta-GGA": {"k_mesh": "6×6×6, shifted off Γ", "spin": "It was started with a moment, and lost it.", "outcome": "Each dopant gives 1 free electron to the host's conduction band, or 2.3×10²¹ cm⁻³.", "undoped_gap_eV": 1.03, "gap_change_eV": -0.022, "conduction_edge": {"shift_eV": -0.12, "weight_kept_percent": 95, "on_the_dopant_percent": 15.0, "split_between": [{"shift_eV": -0.159, "weight_percent": 47}, {"shift_eV": -0.059, "weight_percent": 33}, {"shift_eV": -0.016, "weight_percent": 10}]}, "valence_edge": {"shift_eV": -0.098, "weight_kept_percent": 98, "on_the_dopant_percent": 5.6}, "next_valleys": [{"band": "conduction", "at": "K", "from_the_edge_when_undoped_eV": 0.064, "change_eV": -0.039}], "free_electrons": {"with_the_dopant": {"optical_mass_in_electron_masses": 0.735, "unscreened_plasma_energy_eV": 2.08}, "undoped_in_a_uniform_background": {"gap_change_eV": -0.012, "fermi_level_above_the_conduction_edge_eV": 0.198, "optical_mass_in_electron_masses": 0.797, "unscreened_plasma_energy_eV": 2.0}, "undoped_with_rigid_bands": {"fermi_level_above_the_conduction_edge_eV": 0.196, "optical_mass_in_electron_masses": 0.809, "optical_mass_by_axis": {"across c": 0.71, "along c": 1.12}, "unscreened_plasma_energy_eV": 1.98, "states_at_the_fermi_level_per_eV_cm3": 2e+22}, "rigid_bands'_change_with_spin_orbit_coupling": {"fermi_level's_depth_eV": 0.0, "optical_mass_percent": 1}}, "band_at_the_fermi_surface": {"slope_over_the_undoped_band's": 1.1, "at_each_pair_of_k_points": [1.18, 1.03], "with_only_the_seven_nearest_put_down_to_the_array": 1.07, "with_the_array's_own_slowing": 0.96, "weight_kept_percent": 83, "on_the_dopant_percent": 14.0, "mostly_in_its_shell": "d", "on_the_replaced_atom_when_undoped_percent": 8.9}, "scattering_potential_for_electrons_eV_ang3": 17.0, "dopant's_own_levels": [{"shell": "d", "lies": "in the conduction band", "mean_eV": 1.25, "range_eV": [0.76, 1.42], "filled_percent": 22, "on_the_dopant_percent": 33}], "energies_looked_at_eV": [-1.1, 2.4], "notes": ["It's given no Fermi level with the dopant, since the sampled k-points put it 0.20 eV into the band, but the cell's own k-mesh 0.10 eV.", "It may also have a state with a moment, as another method does. Their energies weren't compared."]}, "TASK, a meta-GGA made for band gaps": {"k_mesh": "6×6×6, shifted off Γ", "spin": "It was started with a moment, and lost it.", "outcome": "Each dopant gives 1 free electron to the host's conduction band, or 2.3×10²¹ cm⁻³.", "undoped_gap_eV": 1.225, "gap_change_eV": -0.025, "conduction_edge": {"shift_eV": -0.122, "weight_kept_percent": 94, "on_the_dopant_percent": 14.0, "split_between": [{"shift_eV": -0.174, "weight_percent": 43}, {"shift_eV": -0.054, "weight_percent": 48}]}, "valence_edge": {"shift_eV": -0.097, "weight_kept_percent": 98, "on_the_dopant_percent": 5.7}, "next_valleys": [{"band": "conduction", "at": "K", "from_the_edge_when_undoped_eV": -0.072, "change_eV": -0.039}], "free_electrons": {"with_the_dopant": {"optical_mass_in_electron_masses": 0.778, "unscreened_plasma_energy_eV": 2.02}, "undoped_in_a_uniform_background": {"gap_change_eV": -0.019, "fermi_level_above_the_conduction_edge_eV": 0.138, "optical_mass_in_electron_masses": 0.846, "unscreened_plasma_energy_eV": 1.94}, "undoped_with_rigid_bands": {"fermi_level_above_the_conduction_edge_eV": 0.135, "optical_mass_in_electron_masses": 0.871, "optical_mass_by_axis": {"across c": 0.683, "along c": 1.93}, "unscreened_plasma_energy_eV": 1.91, "states_at_the_fermi_level_per_eV_cm3": 1.9e+22}}, "band_at_the_fermi_surface": {"slope_over_the_undoped_band's": 1.12, "at_each_pair_of_k_points": [1.21, 1.04], "with_only_the_seven_nearest_put_down_to_the_array": 1.07, "with_the_array's_own_slowing": 0.94, "weight_kept_percent": 84, "on_the_dopant_percent": 15.0, "mostly_in_its_shell": "d", "on_the_replaced_atom_when_undoped_percent": 8.8}, "scattering_potential_for_electrons_eV_ang3": 19.0, "dopant's_own_levels": [{"shell": "d", "lies": "in the conduction band", "mean_eV": 1.35, "range_eV": [0.83, 1.5], "filled_percent": 23, "on_the_dopant_percent": 34}], "energies_looked_at_eV": [-1.2, 2.6], "notes": ["It's given no Fermi level with the dopant, since the sampled k-points put it 0.13 eV into the band, but the cell's own k-mesh 0.05 eV.", "It may also have a state with a moment, as another method does. Their energies weren't compared.", "In this method the undoped conduction band has another state 0.07 eV further into the gap than the edge that is followed, and so a narrower gap than is given."]}, "LAK, a meta-GGA made for gaps and bonding": {"k_mesh": "6×6×6, shifted off Γ", "spin": "It was started with a moment, and the array's moments are all parallel. An edge's level is the two spins' mean.", "outcome": "Each dopant gives 1 free electron to the host's conduction band, or 2.3×10²¹ cm⁻³.", "moment_bohr_magnetons": {"cell": 0.84, "in_the_dopant's_sphere": 0.44, "in_its_neighbours'": 0.02}, "undoped_gap_eV": 1.08, "gap_change_eV": -0.015, "conduction_edge": {"shift_eV": -0.108, "weight_kept_percent": 94, "on_the_dopant_percent": 15.0, "split_in_the_majority_spin_between": [{"shift_eV": -0.233, "weight_percent": 42}, {"shift_eV": -0.083, "weight_percent": 49}], "minority_spin_over_majority_eV": 0.116}, "valence_edge": {"shift_eV": -0.093, "weight_kept_percent": 96, "on_the_dopant_percent": 5.6, "minority_spin_over_majority_eV": 0.112}, "next_valleys": [{"band": "conduction", "at": "K", "from_the_edge_when_undoped_eV": 0.039, "change_eV": null}], "free_electrons": {"with_the_dopant": {"optical_mass_in_electron_masses": 0.825, "unscreened_plasma_energy_eV": 1.96}, "undoped_in_a_uniform_background": {"gap_change_eV": -0.004, "fermi_level_above_the_conduction_edge_eV": 0.183, "optical_mass_in_electron_masses": 0.831, "unscreened_plasma_energy_eV": 1.96}, "undoped_with_rigid_bands": {"fermi_level_above_the_conduction_edge_eV": 0.181, "optical_mass_in_electron_masses": 0.84, "optical_mass_by_axis": {"across c": 0.727, "along c": 1.22}, "unscreened_plasma_energy_eV": 1.95, "states_at_the_fermi_level_per_eV_cm3": 2e+22}}, "band_at_the_fermi_surface": {"slope_over_the_undoped_band's": 1.04, "at_each_pair_of_k_points": [1.07, 1.01], "with_only_the_seven_nearest_put_down_to_the_array": 1.01, "with_the_array's_own_slowing": 0.95, "weight_kept_percent": 89, "on_the_dopant_percent": 14.0, "mostly_in_its_shell": "d", "on_the_replaced_atom_when_undoped_percent": 9.0}, "scattering_potential_for_electrons_eV_ang3": 18.0, "dopant's_own_levels": [{"shell": "d", "lies": "in the conduction band", "spin": "majority", "mean_eV": 1.12, "range_eV": [0.56, 1.31], "filled_percent": 42, "on_the_dopant_percent": 33}], "energies_looked_at_eV": [-1.1, 2.4], "notes": ["It's given no Fermi level with the dopant, since the sampled k-points put it 0.16 eV into the band, but the cell's own k-mesh 0.06 eV."]}, "agreement": "The methods agree on the number of free carriers. At the undoped lattice the gap narrows in HSE06, r²SCAN, TASK and LAK. Against the rigid bands', the optical mass falls in HSE06, r²SCAN and TASK, and changes by no more than 8% in LAK. That difference may be due to the correction for the array, rather than to the functionals."}, "run_times": ["PBEsol relaxation of a doped cell in VASP, 6 runs (72 atoms): 590 to 1,371 s each on 16 vCPUs (AMD EPYC, Intel Xeon).", "r²SCAN+rVV10 relaxation of a doped cell in VASP, 3 runs (72 atoms): 1,669 to 3,316 s each on 32 vCPUs (AMD EPYC, Intel Xeon).", "r²SCAN+rVV10 relaxation of a doped cell in VASP, 2 runs (24 atoms): 261 to 561 s each on 16 vCPUs (AMD EPYC, Intel Xeon).", "r²SCAN bands of the doped cell in VASP (24 atoms): 389 s on 8 vCPUs (AMD EPYC).", "r²SCAN+rVV10 stress of the doped cell in VASP (24 atoms): 1,803 s on 16 vCPUs (Intel Xeon).", "r²SCAN+rVV10 stress of the undoped cell in VASP (24 atoms): 735 s on 8 vCPUs (AMD EPYC).", "r²SCAN bands of the doped cell in VASP (24 atoms): 366 s on 16 vCPUs (AMD EPYC).", "r²SCAN bands of the undoped cell in VASP (24 atoms): 287 s on 16 vCPUs (AMD EPYC).", "r²SCAN bands of the undoped cell with carriers in a uniform background in VASP (24 atoms): 208 s on 16 vCPUs (Intel Xeon).", "TASK bands of the doped cell in VASP (24 atoms): 528 s on 16 vCPUs (AMD EPYC).", "TASK bands of the undoped cell in VASP (24 atoms): 285 s on 16 vCPUs (AMD EPYC).", "TASK bands of the undoped cell with carriers in a uniform background in VASP (24 atoms): 189 s on 16 vCPUs (Intel Xeon).", "LAK bands of the doped cell in VASP (24 atoms): 414 s on 16 vCPUs (Intel Xeon).", "LAK bands of the undoped cell in VASP (24 atoms): 234 s on 16 vCPUs (AMD EPYC).", "LAK bands of the undoped cell with carriers in a uniform background in VASP (24 atoms): 266 s on 16 vCPUs (AMD EPYC).", "HSE06 bands of the doped cell in VASP (24 atoms): 5,752 s on 32 vCPUs (AMD EPYC).", "HSE06 bands of the undoped cell in VASP (24 atoms): 1,545 s on 32 vCPUs (AMD EPYC).", "HSE06 bands of the undoped cell with carriers in a uniform background in VASP (24 atoms): 2,153 s on 32 vCPUs (AMD EPYC)."]}